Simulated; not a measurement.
{"formula": "YMn3B2", "space_group": "P6/mmm", "property": "Bader charges", "method": {"name": "r²SCAN, with Bader's analysis of the density", "program": "our DFT code", "known_error": "In our tests on over 100 crystals, our DFT code's and VASP's mean charges of an element differed by 0.01 e in the median, and by about 0.3 e at most, in perchlorates, where our DFT code's match a calculation with all the electrons."}, "notes": ["A Bader charge is not an oxidation state: in a salt it's usually smaller, and in an alloy it also counts how the atoms share the space.", "Our own script averages the atoms' charges, and gives any maximum of the density on a bond between two like atoms of a non-metal or metalloid to those atoms.", "Electrons between the atoms, as in an electride, count as an atom's unless the density has a maximum there.", "The remaining notes are on the crystal's structure and ground state.", "r²SCAN can give a metal moments that are too large, or that the real one lacks, and can choose the wrong order."], "structure": {"cell": {"a": 5.229, "c": 3.113}, "sites": [["Y", "1a", 0, 0, 0], ["Mn", "3g", 0.5, 0, 0.5], ["B", "2c", "1/3", "2/3", 0]], "relaxed_in": "r²SCAN", "starting_structure": "a calculated one from the Alexandria database"}, "values": {"mean_charges_e": {"Y": 1.58, "Mn": 0.21, "B": -1.1}, "mean_basin_volumes_Å3": {"Y": 14.2, "Mn": 12.3, "B": 11.4}}, "ground_state": {"method": "r²SCAN", "program": "our DFT code", "energy_above_hull_meV_per_atom": 59, "magnetic_order": "ferromagnetic"}, "run_times": {"this_property": ["Our DFT code, r²SCAN single point with Bader charges (6 atoms, 1,600 k-points, spin-polarised): 44 s on 4 vCPUs (AMD EPYC)."]}}